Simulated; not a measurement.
{"series": "the Si 2p line of a film, from that of the Si beside it, by the film", "what_changes": "the film or its model, and with it the interfaces' bonds and dipoles", "about": "These values are gathered from the members' own records, and the series may have further members that aren't given here. A pair of members is compared in the methods that have both. The methods disagree on it if two put it in opposite orders, each by more than any stated margin, and it's otherwise too close to tell if one is within that margin. Signs are counted likewise. A percentage is null where the mean size is within the margin. Agreement between methods doesn't show that they're right.", "quantities": [{"quantity": "the shift between their mean lines, in eV", "methods_and_checks": ["XPS binding energies by ΔSCF in VASP 6.6.1, with plane waves to 420 eV and PAW potentials, in the screened hybrid HSE06, the meta-GGA r²SCAN and the GGA PBEsol, each self-consistent. A binding energy is the total energy with one core electron taken from one atom, less the ground state's, with the atoms held. The valence electrons relax about the hole. The hole is spherical and has no spin, and the other core electrons are frozen, so there are no multiplets, spin–orbit splittings, satellites or widths. The structures were relaxed beforehand in our DFT code's HSE06. The runs have the one k-point (¼, ¼, ¼). The electron leaves the cell, and the hole's periodic images are removed by this study's own solution of Komsa and Pasquarello's model, with the layers' calculated optical permittivities. That leaves a lone hole at its nearest interface, with the thick layer on each side going on for ever, and with any layer of under 8.5 Å between them as it is. No layer has free carriers. Each binding energy is calculated as a difference from the same line in a gas, and put on an absolute scale by the measured Si 2p at 107.3 eV in SiH₄ (as given in Ozaki, arXiv:1607.05544, 2016). A shift uses no measured value. The valence edge of Si is its bulk's, at the layer's middle in the clean stack, in each functional's own bands, and a crystal's includes spin–orbit coupling. Its distance from this cell's last filled level is our DFT code's, with r²SCAN's for PBEsol. A measurement from the Fermi level is higher by that level's height over the edge. Against measurements, this study's HSE06 values (r²SCAN's at metals) were off on average by 0.32 eV (28.4%) in 55 shifts of atoms at interfaces or defects (with the right sign in 50 of the 51 of 0.3 eV or more), 0.33 eV (12.1%) in 16 shifts between layers (with the right sign in 16 of the 16 of 0.3 eV or more) and 0.42 eV (42% of a typical shift of 1 eV) in 38 lines counted from another element's or from a metal's Fermi level. Our marks are 25% with nine right signs in ten for each of the first two groups, and 0.5 eV for the third. By those, the first misses. Without GeO₂'s values, whose miss led us to change Ge's PAW file, the first group was 0.29 eV (26.6%) off, and the first misses. 49 more measured values have no calculated one. A measured peak's assignment to a bonding is itself often inferred, and some were measured on another shell, as Ga's and Ge's 3d. Of the shifts in the first two groups, Si's 36 were 0.20 eV (10.8%) off. As a test of the frozen core, HSE06's shifts between gas molecules were set against all-electron ΔSCF in PySCF: Si 2p was, on average over 5 shifts, 0.26 eV (12%) too large. Each value is a layer's mean, in one small model, and atoms of one bonding differ by a few tenths of an eV in a glass. The core is frozen but for the hole."], "members": [{"member": "amorphous HfSiO₄, in a stack of HfSiO₄ on Si(001)"}, {"member": "amorphous SiO₂ between interfaces 1 and 2, in a stack of Al-doped HfO₂/SiO₂ on Si(001)"}, {"member": "amorphous SiO₂ between interfaces 1 and 2, in a stack of Al₂O₃/SiO₂ on Si(001)", "note": "In our DFT code's HSE06 its barrier for holes from Si into amorphous SiO₂, as a mean over its interfaces, is 0.74 eV (17%) under the median of 4 laboratories' measurements."}, {"member": "amorphous SiO₂ between interfaces 1 and 2, in a stack of HfO₂/SiO₂ on Si(001)", "note": "In our DFT code's HSE06 its barrier for holes from Si into amorphous SiO₂, as a mean over its interfaces, is 0.61 eV (14%) under the median of 4 laboratories' measurements. In our DFT code's HSE06 its barrier for holes from amorphous HfO₂ into amorphous SiO₂, as a mean over its interfaces, is 0.54 eV (53%) under the median of 2 laboratories' measurements."}, {"member": "amorphous SiO₂ between interfaces 1 and 2, in a stack of HfO₂/SiO₂ on Si(001) (model 2)", "note": "The disorder of so small a cell leaves a built-in field of about 0.6 V/nm in the film, in HSE06, which shifts its levels with depth. In our DFT code's HSE06 its barrier for holes from Si into amorphous SiO₂, as a mean over its interfaces, is 0.63 eV (14%) under the median of 4 laboratories' measurements. In our DFT code's HSE06 its barrier for holes from amorphous HfO₂ into amorphous SiO₂, as a mean over its interfaces, is 0.32 eV (32%) under the median of 2 laboratories' measurements."}, {"member": "amorphous SiO₂ between interfaces 1 and 2, in a stack of HfO₂/SiO₂ on Si(110)", "note": "In our DFT code's HSE06 its barrier for holes from Si into amorphous SiO₂, as a mean over its interfaces, is 0.91 eV (20%) under the median of 4 laboratories' measurements. In our DFT code's HSE06 its barrier for holes from amorphous HfO₂ into amorphous SiO₂, as a mean over its interfaces, is 0.26 eV (25%) under the median of 2 laboratories' measurements."}, {"member": "amorphous SiO₂ between interfaces 1 and 2, in a stack of HfO₂/nitrided SiO₂ on Si(001)"}, {"member": "amorphous SiO₂ between interfaces 1 and 2, in a stack of Hf₀.₅Zr₀.₅O₂/SiO₂ on Si(001)", "note": "In our DFT code's HSE06 its barrier for holes from Si into amorphous SiO₂, as a mean over its interfaces, is 0.60 eV (13%) under the median of 4 laboratories' measurements."}, {"member": "amorphous SiO₂ between interfaces 1 and 2, in a stack of La-doped HfO₂/SiO₂ on Si(001)"}, {"member": "amorphous SiO₂ between interfaces 1 and 2, in a stack of ZrO₂/SiO₂ on Si(001)", "note": "In our DFT code's HSE06 its barrier for holes from Si into amorphous SiO₂, as a mean over its interfaces, is 0.61 eV (14%) under the median of 4 laboratories' measurements."}, {"member": "amorphous SiO₂ between interfaces 3 and 4, in a stack of Al-doped HfO₂/SiO₂ on Si(001)"}, {"member": "amorphous SiO₂ between interfaces 3 and 4, in a stack of Al₂O₃/SiO₂ on Si(001)", "note": "In our DFT code's HSE06 its barrier for holes from Si into amorphous SiO₂, as a mean over its interfaces, is 0.74 eV (17%) under the median of 4 laboratories' measurements."}, {"member": "amorphous SiO₂ between interfaces 3 and 4, in a stack of HfO₂/SiO₂ on Si(001)", "note": "In our DFT code's HSE06 its barrier for holes from Si into amorphous SiO₂, as a mean over its interfaces, is 0.61 eV (14%) under the median of 4 laboratories' measurements. In our DFT code's HSE06 its barrier for holes from amorphous HfO₂ into amorphous SiO₂, as a mean over its interfaces, is 0.54 eV (53%) under the median of 2 laboratories' measurements.", "HSE06": 3.92, "r²SCAN": 4.01, "PBEsol": 3.61}, {"member": "amorphous SiO₂ between interfaces 3 and 4, in a stack of HfO₂/SiO₂ on Si(001) (model 2)", "note": "The disorder of so small a cell leaves a built-in field of about 0.6 V/nm in the film, in HSE06, which shifts its levels with depth. In our DFT code's HSE06 its barrier for holes from Si into amorphous SiO₂, as a mean over its interfaces, is 0.63 eV (14%) under the median of 4 laboratories' measurements. In our DFT code's HSE06 its barrier for holes from amorphous HfO₂ into amorphous SiO₂, as a mean over its interfaces, is 0.32 eV (32%) under the median of 2 laboratories' measurements.", "HSE06": 3.47, "r²SCAN": 3.58}, {"member": "amorphous SiO₂ between interfaces 3 and 4, in a stack of HfO₂/SiO₂ on Si(110)", "note": "In our DFT code's HSE06 its barrier for holes from Si into amorphous SiO₂, as a mean over its interfaces, is 0.91 eV (20%) under the median of 4 laboratories' measurements. In our DFT code's HSE06 its barrier for holes from amorphous HfO₂ into amorphous SiO₂, as a mean over its interfaces, is 0.26 eV (25%) under the median of 2 laboratories' measurements.", "HSE06": 3.28, "r²SCAN": 3.4, "PBEsol": 3.05}, {"member": "amorphous SiO₂ between interfaces 3 and 4, in a stack of HfO₂/nitrided SiO₂ on Si(001)", "HSE06": 3.77, "r²SCAN": 3.86, "PBEsol": 3.47}, {"member": "amorphous SiO₂ between interfaces 3 and 4, in a stack of Hf₀.₅Zr₀.₅O₂/SiO₂ on Si(001)", "note": "In our DFT code's HSE06 its barrier for holes from Si into amorphous SiO₂, as a mean over its interfaces, is 0.60 eV (13%) under the median of 4 laboratories' measurements.", "HSE06": 3.92, "r²SCAN": 4.01, "PBEsol": 3.6}, {"member": "amorphous SiO₂ between interfaces 3 and 4, in a stack of La-doped HfO₂/SiO₂ on Si(001)", "HSE06": 3.65}, {"member": "amorphous SiO₂ between interfaces 3 and 4, in a stack of ZrO₂/SiO₂ on Si(001)", "note": "In our DFT code's HSE06 its barrier for holes from Si into amorphous SiO₂, as a mean over its interfaces, is 0.61 eV (14%) under the median of 4 laboratories' measurements.", "HSE06": 3.9, "r²SCAN": 3.99, "PBEsol": 3.58}, {"member": "amorphous SiO₂, in a stack of SiO₂ on Si(001)", "note": "In our DFT code's HSE06 its barrier for holes from Si into amorphous SiO₂, as a mean over its interfaces, is 0.74 eV (17%) under the median of 4 laboratories' measurements.", "HSE06": 4.09, "r²SCAN": 4.21, "PBEsol": 3.82}, {"member": "amorphous SiO₂, in a stack of SiO₂ on Si(001) (model 2)", "note": "In our DFT code's HSE06 its barrier for holes from Si into amorphous SiO₂, as a mean over its interfaces, is 0.73 eV (16%) under the median of 4 laboratories' measurements.", "HSE06": 4.08, "r²SCAN": 4.19}, {"member": "amorphous SiO₂, in a stack of SiO₂ on Si(001) (model 3)", "note": "The disorder of so small a cell leaves a built-in field of about 0.5 V/nm in the film, in HSE06, which shifts its levels with depth. In our DFT code's HSE06 its barrier for holes from Si into amorphous SiO₂, as a mean over its interfaces, is 0.69 eV (15%) under the median of 4 laboratories' measurements.", "HSE06": 4.18, "r²SCAN": 4.29, "PBEsol": 3.9}, {"member": "amorphous SiO₂, in a stack of SiO₂ on Si(001) (model 4)", "note": "In our DFT code's HSE06 its barrier for holes from Si into amorphous SiO₂, as a mean over its interfaces, is 0.81 eV (18%) under the median of 4 laboratories' measurements.", "HSE06": 4.06, "r²SCAN": 4.19}, {"member": "amorphous SiO₂, in a stack of SiO₂ on Si(110)", "note": "In our DFT code's HSE06 its barrier for holes from Si into amorphous SiO₂, as a mean over its interfaces, is 0.91 eV (20%) under the median of 4 laboratories' measurements.", "HSE06": 3.9, "PBEsol": 3.65}, {"member": "amorphous SiO₂, in a stack of SiO₂ on Si(110) (model 2)", "note": "In our DFT code's HSE06 its barrier for holes from Si into amorphous SiO₂, as a mean over its interfaces, is 0.81 eV (18%) under the median of 4 laboratories' measurements.", "HSE06": 3.99, "r²SCAN": 4.12}, {"member": "amorphous SiO₂, in a stack of SiO₂ on Si(111)", "note": "In our DFT code's HSE06 its barrier for holes from Si into amorphous SiO₂, as a mean over its interfaces, is 0.90 eV (20%) under the median of 4 laboratories' measurements.", "r²SCAN": 3.96, "PBEsol": 3.58}, {"member": "amorphous SiO₂, in a stack of SiO₂ on Si(111) (model 2)", "note": "In our DFT code's HSE06 its barrier for holes from Si into amorphous SiO₂, as a mean over its interfaces, is 0.78 eV (17%) under the median of 4 laboratories' measurements.", "HSE06": 4.01}, {"member": "amorphous SiO₂, in a stack of SiO₂ on squeezed Si(001)", "note": "The disorder of so small a cell leaves a built-in field of about 0.5 V/nm in the film, in HSE06, which shifts its levels with depth.", "HSE06": 4.2, "r²SCAN": 4.31, "PBEsol": 3.92}, {"member": "amorphous SiO₂, in a stack of SiO₂ on stretched Si(001)", "note": "The disorder of so small a cell leaves a built-in field of about 0.5 V/nm in the film, in HSE06, which shifts its levels with depth.", "HSE06": 4.2, "r²SCAN": 4.31, "PBEsol": 3.92}, {"member": "amorphous SiO₂, in a stack of nitrided SiO₂ on Si(001)", "HSE06": 4.03, "r²SCAN": 4.15}, {"member": "amorphous SiO₂, in a stack of nitrided SiO₂ on Si(110)", "HSE06": 3.9, "r²SCAN": 4.03}, {"member": "amorphous Si₂N₂O, in a stack of Si₂N₂O on Si(001)", "HSE06": 2.82, "r²SCAN": 2.94, "PBEsol": 2.61}, {"member": "amorphous Si₃N₄, in a stack of Si₃N₄ on Si(001)", "note": "In our DFT code's HSE06 its barrier for holes from Si into amorphous Si₃N₄, as a mean over its interfaces, is 0.43 eV (23%) under the median of 5 laboratories' measurements.", "HSE06": 2.58, "r²SCAN": 2.67, "PBEsol": 2.37}, {"member": "amorphous Si₃N₄, in a stack of Si₃N₄ on Si(111)", "note": "In our DFT code's HSE06 its barrier for holes from Si into amorphous Si₃N₄, as a mean over its interfaces, is 0.50 eV (26%) under the median of 5 laboratories' measurements.", "HSE06": 2.56, "r²SCAN": 2.65, "PBEsol": 2.35}, {"member": "amorphous Si₄O₅N₂, in a stack of Si₄O₅N₂ on Si(001)", "HSE06": 3.64}]}]}